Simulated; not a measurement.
{"reaction": "[Ir(H₂O)₆]³⁺ + C₅H₇O₂⁻ ⇌ [Ir(C₅H₇O₂)(H₂O)₄]²⁺ + 2 H₂O", "what": "Binding of C₅H₇O₂⁻, to give Ir(III) with 1 × acetylacetonate, at a net charge of +2", "ligand": {"name": "acetylacetonate", "as_a_neutral_molecule": "C₅H₈O₂", "SMILES_without_its_movable_protons,_and_with_its_donors_numbered": "CC(=[O:1])[CH-:3]C(C)=[O:2]"}, "about": "An equilibrium in water at 25 °C and infinite dilution, of the sort that decides what wet etches, cleans and polishes dissolve and keep in solution. A complex here has one central atom, and is given in its lowest form found, with whatever number of bound waters that has. Ions and ligands are crossed to fill series, so many of these species would really precipitate, polymerise or react further, or form too slowly to be seen, and none of that is considered.", "series": ["Binding of C₅H₇O₂⁻, to give M(III) with 1 × acetylacetonate, at a net charge of +2", "Binding of L, with a charge of −1, to give Ir(III) with 1 × L, at a net charge of +2", "Binding of C₅H₇O₂⁻, to give Ir(III) with n × acetylacetonate, at a net charge of +3 − n"], "method": {"solvent": "There are two models of the water, both inside a continuum. The fuller one gives each solute 12 explicit outer waters, beyond any that are bound to its centre. The other has no outer waters. The continuum has no hydrogen bonds, and hydrates small or highly charged ions too weakly, so without outer waters a reaction that neutralises charge is often too favourable by many powers of ten.", "structures": "The learned potential OrbMol-v2, with a cheap continuum and corrections from DFT, searched the number of bound waters, the donors, the protons' places, the shape and the conformation. The lowest forms were then relaxed in B3LYP-D4 by PySCF, in C-PCM water with SMD's radii, with def2-SVP on H to F, def2-TZVP on heavier atoms (less the main groups' f functions), and diffuse functions on N, chalcogens and halogens. They were ranked by their free energy in ωB97M-V, the main method, less 8 kJ/mol for each bound water, which is our estimate of its gain from outer waters. The lowest was given outer waters, as were any close second and any likely form with one or two more bound waters, which may last only among outer ones. The lowest of those was then taken, by that method and the potential's vibrations, or by DFT's own where those were in doubt. It's used in every method. The model with no outer waters uses the form from which that cluster was begun, which needn't be its own lowest. Except under its clusters, a species is described below as it is with no outer waters.", "outer_waters": "The learned potential searched about 250 arrangements of the outer waters on that form, and B3LYP-D4 relaxed the whole of the likeliest cluster in which the solute keeps its protons and ligands. Its vibrations are from one-sided differences of DFT's forces, less the potential's estimate of their anharmonic error. A solute X has the chemical potential of X(H₂O)₁₂, less that of (H₂O)₁₂ at a twelfth of the liquid's concentration. One minimum so stands for the liquid's many arrangements. Bound waters may come off as it relaxes, which leaves more than 12 outer ones, and those further ones are subtracted at water's own chemical potential. The solute's conformation isn't searched again among the waters, so it may keep an inner hydrogen bond that they would really open. A free ligand, or an ion with only water's ligands, usually has the mean of two or three independent searches. Any CCSD(T) value with outer waters is ωB97M-V's, plus what CCSD(T) changes in the reaction without them, in which each proton is for this counted as H₃O⁺ less H₂O. There is none if a species has another form among the waters.", "free_energies": "All methods share the terms for nuclear motion: a rigid rotor with B3LYP-D4's unscaled harmonic vibrations, from differences of its forces, with Grimme's free-rotor entropy for modes under about 100 cm⁻¹. Small imaginary wavenumbers, which waters' nearly free turns often give, count as real. The terms include the spin's multiplicity and the symmetry number, which for a complex and its clusters is that of its donors on the nearest ideal polyhedron, halved if it's chiral and its ligand isn't. A linear complex has the whole molecule's, if that is larger. Other forms, conformers and orbital degeneracy aren't counted. Solutes are at 1 mol/L, and water is the pure liquid.", "energies": "Final energies are single points by PySCF, in the def2-TZVPD basis with density fitting, in SMD's continuum of water at 25 °C, with SMD18's radii for Br and I and at least 2 Å for each metal. Elements past Kr have def2's scalar-relativistic core potentials, and there is no other relativity, no spin–orbit coupling and no counterpoise correction. The second continuum is C-PCM, with 1.2 times the van der Waals radii (1.32 Å for H, and at least 2.4 Å for metals) and no surface tensions. The values in a vacuum are on the same structures. There most ions with two or more negative charges don't bind their last electrons, which only the basis holds in. CCSD(T) is a composite estimate of its basis limit in a vacuum, with ωB97M-V's solvation energy added: Hartree–Fock in quadruple zeta, MP2's correlation extrapolated from triple and quadruple zeta (both by PySCF), and Psi4's DLPNO-CCSD(T) less its local MP2 in triple zeta, with its normal cut-offs, but for a tight one on pairs and looser ones on triples. The bases are jun-cc-pV(n+d)Z for H, B to F and Al to Cl, cc-pwCVnZ for the d block, and aug-cc-pwCVnZ less its highest diffuse shell for the heavier p block, with core potentials from Cu on. The d block's outer cores and the heavier p block's d shells are correlated, and other cores are frozen. On 14 small reactions of ours, the local approximation was 0.014 eV (0.6% of their mean size) from canonical CCSD(T) on average, and at most 0.04 eV (3%), and bound every complex a little too weakly.", "water": "With outer waters, a water molecule's chemical potential is the step from (H₂O)₁₂ to (H₂O)₁₃, by the means of about 16 searches of each. Without them, it's that of one molecule in the continuum, at 55.34 mol/L.", "properties": "Charges, spins and Wiberg's bond orders are of ωB97M-V's orbitals in SMD, in intrinsic atomic orbitals that are built on the free atoms' Hartree–Fock orbitals. The frontier levels are that calculation's too, where the lowest empty one is often a diffuse state, and the dipole is about the centre of mass.", "tests": "Of 464 species that were searched again with twice the starts, 13 came out over 14 kJ/mol lower with outer waters, which is 2.5 powers of ten in a constant, and 13 as much higher. The largest fall was 25 kJ/mol. Of 925 searches of outer waters on ions that had several, 1 ended over 25 kJ/mol above their middle one, or the lower of two. Such a stray is left out, but wouldn't be noticed in a complex with a ligand, which nearly always has only one. In 189 reactions with no outer waters, ωB97M-V/def2-QZVPPD was 2.9 kJ/mol from the main method on average (4.2% of their free energies' mean size). In 189 reactions with no outer waters, ωB97M-V by Psi4 was 0.9 kJ/mol from the main method on average (1.3% of their free energies' mean size).", "runs": "The runs below include those on rival forms, whose warnings needn't apply to the forms that are used."}, "results": [{"model": "with 12 outer waters", "equation": "[Ir(H₂O)₆]³⁺ + C₅H₇O₂⁻ ⇌ [Ir(C₅H₇O₂)(H₂O)₄]²⁺ + 2 H₂O", "known_error": "Against 553 binding constants that were measured, or follow from measured constants, ωB97M-V's values with 12 outer waters were 2.5 powers of ten off on average (50% of their mean size), with a mean error of +1.8. The other methods' average misses were: PBE0-D3(BJ) 3.3, r²SCAN-D4 2.9, CCSD(T) 2.5 (on 131). Between like-charged cases that differ only in the ion or the ligand, the 2741 changes were off by 67% of their measured mean size, and 92% of the 1754 of a power of ten or more had the right sign. Within one oxidation state, the 2708 changes were off by 67% of their measured mean size, and 92% of the 1736 of a power of ten or more had the right sign. The check of ωB97M-V, whose marks were 2 powers of ten, 50% and 85%, was missed. For the 172 with a ligand that we class, like this one, as binding by two donors, the mean error was +2.3, with a standard deviation of 1.8. For the 51 with this case's charges, the mean error was +0.3, with a standard deviation of 2.1. For the 27 with this ligand, the mean error was +2.8, with a standard deviation of 1.5. Too few have this ion to give an error for those.", "scatter": "Independent searches of one solute's outer waters scatter by about 6 kJ/mol, which here is a standard deviation of about 1.3 in the value.", "log₁₀ K of binding": {"ωB97M-V": 14.5, "PBE0-D3(BJ)": 16.5, "r²SCAN-D4": 16.8, "CCSD(T)": 16.8}, "agreement": "The 4 methods agree in sign, and span 2.3, or 16% of ωB97M-V's value. They share the structures and the model of the water, whose errors aren't in that spread."}, {"model": "with no outer waters", "equation": "[Ir(H₂O)₆]³⁺ + C₅H₇O₂⁻ ⇌ [Ir(C₅H₇O₂)(H₂O)₄]²⁺ + 2 H₂O", "known_error": "Against 553 binding constants that were measured, or follow from measured constants, ωB97M-V's values with no outer waters were 9.3 powers of ten off on average (185% of their mean size), with a mean error of +9.3. The other methods' average misses were: PBE0-D3(BJ) 10.0, r²SCAN-D4 10.1, LC-ωPBE-D3(BJ) 10.4, CCSD(T) 9.1 (on 188). Between like-charged cases that differ only in the ion or the ligand, the 2741 changes were off by 121% of their measured mean size, and 93% of the 1754 of a power of ten or more had the right sign. Within one oxidation state, the 2708 changes were off by 120% of their measured mean size, and 93% of the 1736 of a power of ten or more had the right sign. The check of ωB97M-V, whose marks were 2 powers of ten, 50% and 85%, was missed. For the 172 with a ligand that we class, like this one, as binding by two donors, the mean error was +9.8, with a standard deviation of 4.6. For the 51 with this case's charges, the mean error was +10.5, with a standard deviation of 5.4. For the 27 with this ligand, the mean error was +10.1, with a standard deviation of 3.0. Too few have this ion to give an error for those.", "log₁₀ K of binding": {"ωB97M-V": 28.7, "PBE0-D3(BJ)": 30.2, "r²SCAN-D4": 31.2, "LC-ωPBE-D3(BJ)": 29.5, "CCSD(T)": 30.9}, "agreement": "The 5 methods agree in sign, and span 2.5, or 9% of ωB97M-V's value. They share the structures and the model of the water, whose errors aren't in that spread.", "in_another_continuum": {"ωB97M-V in C-PCM": 39.0}}], "free_energy's_parts_kJ_per_mol": {"ωB97M-V energy in a vacuum": -1498.6, "ωB97M-V SMD solvation": 1351.3, "B3LYP-D4 nuclear motion, with spin and symmetry": -16.3, "total with no outer waters": -163.7, "ωB97M-V change to the model with outer waters": 80.6, "total with 12 outer waters": -83.0}, "species": [{"species": "[Ir(H₂O)₆]³⁺", "spin": "singlet", "spins_tried": ["singlet"], "coordination_number": 6, "shape": "octahedral", "bonds_to_the_centre": [{"donor": "H₂O", "B3LYP-D4_lengths_Å": [2.059, 2.059, 2.06, 2.06, 2.06, 2.06], "ωB97M-V_bond_orders": [0.39, 0.39, 0.39, 0.39, 0.39, 0.39]}], "ωB97M-V_charges_e": {"Ir": 1.42, "H₂O, on average": 0.26}, "most_positive_proton": {"on": "O", "ωB97M-V_charge_e": 0.458, "B3LYP-D4_bond_length_Å": 0.976}, "ωB97M-V_levels_eV": {"highest filled": -10.728, "lowest empty": 0.213}, "ωB97M-V_dipole_D": 6.64, "ωB97M-V_SMD_solvation_energy_kJ_per_mol": -2016.6, "CCSD_T1_diagnostic": 0.0139, "B3LYP-D4_zero_point_energy_kJ_per_mol": 412.2, "B3LYP-D4_symmetric_stretch_of_the_bonds_to_the_centre_cm⁻¹": 523, "symmetry_number": 24, "searched": {"relaxations by the learned potential": 264, "constitutions ranked by DFT": 4, "forms that DFT began to relax": 5}, "its_clusters_with_outer_waters": [{"hydrogen_bonds_given_to_the_outer_waters": 12, "hydrogen_bonds_taken_from_them": 3, "ωB97M-V_charge_on_them_e": 0.99, "B3LYP-D4_bonds_to_the_centre_Å": {"H₂O": [2.054, 2.056, 2.067, 2.069, 2.071, 2.079]}, "ωB97M-V_chemical_potential_less_that_with_no_outer_waters_kJ_per_mol": -102.0}, {"hydrogen_bonds_given_to_the_outer_waters": 12, "hydrogen_bonds_taken_from_them": 2, "ωB97M-V_charge_on_them_e": 0.99, "B3LYP-D4_bonds_to_the_centre_Å": {"H₂O": [2.05, 2.05, 2.054, 2.073, 2.081, 2.084]}, "ωB97M-V_chemical_potential_less_that_with_no_outer_waters_kJ_per_mol": -105.2}, {"hydrogen_bonds_given_to_the_outer_waters": 12, "hydrogen_bonds_taken_from_them": 3, "ωB97M-V_charge_on_them_e": 1.0, "B3LYP-D4_bonds_to_the_centre_Å": {"H₂O": [2.056, 2.058, 2.064, 2.066, 2.076, 2.078]}, "ωB97M-V_chemical_potential_less_that_with_no_outer_waters_kJ_per_mol": -105.7}]}, {"species": "C₅H₇O₂⁻", "spin": "singlet", "ωB97M-V_most_negative_donor's_charge_e": -0.73, "ωB97M-V_levels_eV": {"highest filled": -7.917, "lowest empty": 1.159}, "ωB97M-V_dipole_D": 3.38, "ωB97M-V_SMD_solvation_energy_kJ_per_mol": -252.1, "CCSD_T1_diagnostic": 0.0166, "B3LYP-D4_zero_point_energy_kJ_per_mol": 285.4, "symmetry_number": 1, "searched": {"relaxations by the learned potential": 176, "constitutions ranked by DFT": 1, "forms that DFT began to relax": 3}, "its_clusters_with_outer_waters": [{"hydrogen_bonds_given_to_the_outer_waters": 0, "hydrogen_bonds_taken_from_them": 6, "ωB97M-V_charge_on_them_e": -0.41, "ωB97M-V_chemical_potential_less_that_with_no_outer_waters_kJ_per_mol": -14.3}, {"hydrogen_bonds_given_to_the_outer_waters": 0, "hydrogen_bonds_taken_from_them": 5, "ωB97M-V_charge_on_them_e": -0.37, "ωB97M-V_chemical_potential_less_that_with_no_outer_waters_kJ_per_mol": -11.1}, {"hydrogen_bonds_given_to_the_outer_waters": 0, "hydrogen_bonds_taken_from_them": 5, "ωB97M-V_charge_on_them_e": -0.37, "ωB97M-V_chemical_potential_less_that_with_no_outer_waters_kJ_per_mol": -7.1}]}, {"species": "[Ir(C₅H₇O₂)(H₂O)₄]²⁺", "spin": "singlet", "spins_tried": ["singlet"], "coordination_number": 6, "shape": "octahedral", "opposite_each_other": ["H₂O and H₂O", "H₂O and carbonyl O of C₅H₇O₂", "H₂O and carbonyl O of C₅H₇O₂"], "bonds_to_the_centre": [{"donor": "carbonyl O of C₅H₇O₂", "B3LYP-D4_lengths_Å": [1.991, 1.992], "ωB97M-V_bond_orders": [0.48, 0.48]}, {"donor": "H₂O", "B3LYP-D4_lengths_Å": [2.064, 2.065, 2.101, 2.103], "ωB97M-V_bond_orders": [0.38, 0.38, 0.32, 0.32]}], "ωB97M-V_charges_e": {"Ir": 1.37, "C₅H₇O₂": -0.31, "H₂O, on average": 0.24}, "most_positive_proton": {"on": "O", "ωB97M-V_charge_e": 0.453, "B3LYP-D4_bond_length_Å": 0.975}, "ωB97M-V_levels_eV": {"highest filled": -9.182, "lowest empty": 0.275}, "ωB97M-V_dipole_D": 4.3, "ωB97M-V_SMD_solvation_energy_kJ_per_mol": -855.8, "CCSD_T1_diagnostic": 0.0168, "B3LYP-D4_zero_point_energy_kJ_per_mol": 570.2, "symmetry_number": 2, "searched": {"relaxations by the learned potential": 220, "constitutions ranked by DFT": 14, "forms that DFT began to relax": 7}, "B3LYP-D4_harmonic_wavenumbers_cm⁻¹": "53 61 66 85 89 99 132 140 146 156 157 164 178 197 212 252 262 265 278 324 436 448 455 469 493 510 570 625 660 680 683 689 693 729 812 818 824 858 874 956 982 1026 1037 1039 1051 1230 1305 1357 1361 1388 1418 1419 1430 1450 1557 1570 1601 1606 1606 1608 3039 3040 3115 3115 3168 3169 3229 3684 3689 3698 3699 3753 3755 3767 3767", "B3LYP-D4_atoms_Å": "Ir 0.000 0.000 0.000; C -4.183 0.070 0.805; C -2.845 0.500 0.282; O -1.887 -0.320 0.552; C -2.715 1.703 -0.430; C -1.546 2.255 -0.976; C -1.596 3.561 -1.711; O -0.368 1.732 -0.911; H -4.973 0.784 0.543; H -4.434 -0.923 0.398; H -4.128 -0.031 1.901; H -3.629 2.277 -0.573; H -2.610 3.977 -1.735; H -1.235 3.413 -2.742; H -0.914 4.279 -1.226; O 0.371 1.009 1.762; O -0.324 -0.984 -1.787; O 0.492 -1.791 0.981; O 2.018 0.215 -0.551; H 0.310 1.977 1.658; H -0.041 -1.917 -1.762; H 2.144 0.851 -1.279; H -0.281 -2.357 1.166; H -1.266 -0.999 -2.041; H 1.121 -2.351 0.491; H -0.261 0.777 2.468; H 2.581 0.536 0.177", "its_clusters_with_outer_waters": [{"hydrogen_bonds_given_to_the_outer_waters": 8, "hydrogen_bonds_taken_from_them": 3, "ωB97M-V_charge_on_them_e": 0.61, "B3LYP-D4_bonds_to_the_centre_Å": {"carbonyl O of C₅H₇O₂": [2.001, 2.013], "H₂O": [2.064, 2.069, 2.086, 2.098]}, "ωB97M-V_chemical_potential_less_that_with_no_outer_waters_kJ_per_mol": -52.6}], "the_first_cluster's_B3LYP-D4_atoms_Å": "Ir 0.000 0.000 0.000; C -4.230 -0.616 -0.017; C -2.903 0.036 -0.279; O -1.901 -0.579 0.237; C -2.836 1.218 -1.040; C -1.694 1.959 -1.368; C -1.815 3.227 -2.162; O -0.484 1.655 -1.038; H -5.062 -0.038 -0.434; H -4.228 -1.626 -0.460; H -4.371 -0.738 1.069; H -3.785 1.610 -1.403; H -2.854 3.436 -2.444; H -1.193 3.152 -3.068; H -1.422 4.067 -1.566; O -0.154 1.118 1.735; O 0.062 -1.027 -1.789; O 0.535 -1.702 1.081; O 2.033 0.483 -0.191; H 0.497 1.885 1.736; H 0.972 -1.369 -1.988; H 2.148 1.407 -0.533; H -0.113 -2.454 0.946; H -0.588 -1.788 -1.839; H 1.428 -2.093 0.819; H 0.106 0.574 2.526; H 2.484 0.465 0.719; O -0.990 -3.805 0.569; H -1.374 -3.575 -0.315; H -1.736 -4.035 1.143; O 1.367 -5.270 0.471; H 1.382 -5.843 -0.311; H 0.472 -4.858 0.474; O 4.772 -1.686 1.844; H 4.118 -2.226 1.345; H 5.480 -1.476 1.194; O 1.848 3.043 -0.981; H 0.928 2.802 -1.230; H 2.244 3.485 -1.748; O 2.697 -1.525 -1.967; H 3.250 -1.407 -2.753; H 2.761 -0.694 -1.447; O 2.754 -2.923 0.391; H 2.373 -3.837 0.360; H 2.857 -2.630 -0.541; O 1.707 3.012 1.807; H 1.845 3.221 0.858; H 2.434 2.400 2.024; O 3.153 0.456 2.165; H 3.816 -0.284 2.101; H 2.469 0.129 2.786; O 0.891 -0.556 3.534; H 0.728 -1.269 2.880; H 0.578 -0.877 4.394; O -1.516 -4.779 -3.877; H -1.075 -5.593 -3.585; H -0.977 -4.462 -4.619; O -1.744 -2.964 -1.882; H -2.636 -2.588 -1.943; H -1.667 -3.622 -2.622; O 6.803 -1.034 0.040; H 6.598 -0.234 -0.468; H 6.945 -1.718 -0.633"}], "run_times": ["a search by a learned potential (OrbMol-v2, with a cheap continuum), with single points by B3LYP-D4 in C-PCM water in PySCF, 3 runs (3 to 19 atoms): 18 to 142 s each on 8 vCPUs (AMD EPYC, Intel Xeon).", "relaxation of the likeliest forms by B3LYP-D4 in C-PCM water, in PySCF, 3 runs (19 to 30 atoms): 416 to 962 s each on 8 vCPUs (AMD EPYC).", "a search by a learned potential (OrbMol-v2, with a cheap continuum), with single points and forces by B3LYP-D4 in C-PCM water in PySCF (19 atoms): 163 s on 8 vCPUs (AMD EPYC).", "relaxation of the likeliest forms by B3LYP-D4 in C-PCM water, in PySCF, 2 runs (3 to 14 atoms): 17 to 129 s each on 4 vCPUs (AMD EPYC).", "vibrations by B3LYP-D4 in C-PCM water, in PySCF, 2 runs (3 to 14 atoms): 5 to 218 s each on 4 vCPUs (AMD EPYC).", "def2-TZVPD single points in PySCF, in four functionals in SMD water, and in ωB97M-V also in C-PCM and a vacuum, 12 runs (3 to 27 atoms): 11 to 1,763 s each on 4 vCPUs (AMD EPYC, Intel Xeon).", "vibrations by B3LYP-D4 in C-PCM water, in PySCF, 3 runs (19 to 27 atoms): 270 to 1,129 s each on 16 vCPUs (AMD EPYC, Intel Xeon).", "a search of outer waters by a learned potential (OrbMol-v2, with a cheap continuum), 7 runs (50 to 63 atoms): 487 to 1,533 s each on 32 vCPUs (AMD EPYC, Intel Xeon).", "relaxation with outer waters by B3LYP-D4 in C-PCM water, in PySCF, 7 runs (50 to 63 atoms): 524 to 1,000 s each on 16 vCPUs (AMD EPYC).", "vibrations with outer waters by B3LYP-D4 in C-PCM water, in PySCF, 15 runs (50 to 63 atoms): 952 to 3,561 s each on 32 vCPUs (AMD EPYC, Intel Xeon).", "def2-TZVPD single points in PySCF, in three functionals in SMD water, 6 runs (50 to 55 atoms): 1,127 to 1,397 s each on 16 vCPUs (AMD EPYC).", "a search by a learned potential (OrbMol-v2, with a cheap continuum), with single points and forces by B3LYP-D4 in C-PCM water in PySCF (30 atoms): 542 s on 16 vCPUs (AMD EPYC).", "def2-TZVPD single points in PySCF, in three functionals in SMD water (63 atoms): 1,346 s on 32 vCPUs (AMD EPYC)."]}